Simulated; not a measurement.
{"formula": "Sc4Au5Zn", "space_group": "P4/mmm", "property": "plasma frequency and Fermi velocity", "method": {"name": "r²SCAN", "program": "The DFT code and BoltzTraP2 26.3.1", "known_error": "In our tests on 28 metals, its plasma frequencies missed the measured ones by 13% in the median and were mostly too high, most of all in the magnets Fe and FeSn, at 1.7 and 2.6 times the measured."}, "notes": ["BoltzTraP2 interpolated the bands from 275 irreducible k-points. The sums over the Fermi surface are at 300 K, without spin–orbit coupling. The plasma frequency is Drude's, unscreened. All electrons are taken to have one mean free path λ, which isn't calculated. Correlations that make electrons heavier are left out."], "structure": {"cell": {"a": 3.361, "c": 16.492}, "sites": [["Sc", "2g", 0, 0, 0.1031], ["Sc", "2g", 0, 0, 0.3115], ["Au", "1c", 0.5, 0.5, 0], ["Au", "2h", 0.5, 0.5, 0.2053], ["Au", "2h", 0.5, 0.5, 0.4092], ["Zn", "1b", 0, 0, 0.5]], "relaxed_in": "r²SCAN", "starting_structure": "a calculated one from the Alexandria database"}, "values": {"plasma_frequency_eV": 4.59, "rms_fermi_velocity_1e5_m_per_s": 5.67, "resistivity_times_mean_free_path_1e-16_ohm_m2": 13.8, "lowest_plasma_frequency_eV": 3.31, "highest_plasma_frequency_eV": 5.12, "resistivity_times_mean_free_path_along_best_axis_1e-16_ohm_m2": 11.6, "resistivity_times_mean_free_path_along_worst_axis_1e-16_ohm_m2": 22.9}, "ground_state": {"method": "r²SCAN", "program": "dft", "energy_above_hull_meV_per_atom": 53, "magnetic_order": "none"}, "notes_on_the_results": {"notes": ["The plasma frequency is 5.12 eV in the ab plane and 3.31 along c, with a root mean square of 4.59. On their own k-mesh, these sums have 0.47 states per eV and atom at the Fermi level.", "The resistivity times λ is 11.6 × 10⁻¹⁶ Ω m² in the ab plane and 22.9 along c, with a harmonic mean of 13.8."]}, "run_times": {"this_property": ["r²SCAN single point with band energies (10 atoms, 256 k-points, bands at 56 k-points): 16 s on 4 vCPUs (AMD EPYC).", "r²SCAN single point with band energies, 4 runs (10 atoms, 256 k-points): from 11 s (bands at 128 k-points) to 19 s (bands at 320 k-points) on 16 vCPUs (AMD EPYC), summing to 62 s.", "BoltzTraP2, band interpolation and Boltzmann transport, 3 runs (10 atoms, 7 bands): from 8 s (275 irreducible k-points) to 10 s (128 irreducible k-points) on 4 vCPUs (AMD EPYC), summing to 27 s.", "Together these used 19 vCPU-minutes."]}}